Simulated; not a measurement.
{"formula": "Sr2CoHfO6", "space_group": "Fm-3m", "property": "magnetic ground state among collinear orders", "method": {"name": "r²SCAN+U (U = 2.3 eV on Co)", "program": "dft", "known_error": "On oxides and halides with a U in our tests, it told rightly whether a magnet has a net moment or is an antiferromagnet in 158 of 184, missed measured ordered moments by 0.3 μB on average, and gave an order to 10 of 11 that really have none. Its competing phases and elements may have used any of our builds. Put on one zero, their energies agreed within 0.13 meV per atom in nine of ten, but about one magnetic run in fifty ended in another state."}, "notes": ["The moments are spins alone, and a site's is that within a sphere whose radius is about 0.4 of its atom's shortest bond.", "The values with spin–orbit coupling rest on a further run, with no atom moved and the spins started along c. All the others leave it out.", "In our tests on oxides, the gap in r²SCAN with a U missed measured ones by 0.5 eV on average, and was about as often too wide as too narrow."], "caution": "Some of these results are doubtful; see the notes after them.", "values": {"magnetic_order": "antiferromagnetic", "kind_of_order_is_decided_in_this_method": true, "net_moment_μB_per_formula_unit": 0.0, "site_moments_μB": {"Co": [0.97, -0.97]}, "with_spin_orbit": {"sizes_of_spin_moments_μB": {"Co": 0.97}}, "without_it_on_the_same_k_points": {"sizes_of_spin_moments_μB": {"Co": 0.97}}, "list_of_orders": [{"order": "the ground state's order (spins opposed in half of the Co–Co pairs at 5.54 Å)", "energy_meV_per_magnetic_atom": -3.5}, {"order": "spins opposed in 2/3 of the Co–Co pairs at 5.54 Å", "energy_meV_per_magnetic_atom": -1.2}, {"order": "parallel spins", "energy_meV_per_magnetic_atom": 0}, {"order": "no moments", "energy_meV_per_magnetic_atom": 491}]}, "structure": {"cell": {"a": 7.839}, "sites": [["Sr", "8c", 0.25, 0.25, 0.25], ["Co", "4a", 0, 0, 0], ["Hf", "4b", 0.5, 0.5, 0.5], ["O", "24e", 0.2391, 0, 0]], "relaxed_in": "r²SCAN+U (U = 2.3 eV on Co)", "starting_structure": "a calculated one from the Alexandria database"}, "ground_state": {"method": "r²SCAN+U", "program": "dft", "energy_above_hull_meV_per_atom": 41}, "notes_on_the_results": {"notes": ["By their coarse meshes of k-points, the list's energies can be several meV off.", "Spins are opposed in half of the Co–Co pairs at 5.54 Å and in all at 7.84 Å. The spins form alternating (111) layers, 4.5 Å apart.", "This is the lowest state found from seven collinear starts. The list's distances and energies, per Co, are from rougher runs with fewer k-points, on the structure relaxed from parallel spins. With the two compared states relaxed and with the full k-points, this state lies 2.9 meV per Co below parallel spins. In the list, the state at +491 is a metal.", "The electrons with a U may settle in several states, and this is the lowest that a search found in this cell. The orbitals with a U have less symmetry than the starting structure, and the atoms were free to follow. A run that starts from free atoms' orbitals, with high parallel spins, ends instead in a metal with moments of 3.2 μB. That lies 115 meV per atom above the lowest state that a search of the orbitals finds, with both on a starting guess that a learned potential had relaxed and DFT hadn't."]}}